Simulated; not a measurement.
{"formula": "Y2MnRh4Ge3", "space_group": "P-4m2", "property": "magnetic moments under pressure", "method": {"name": "r²SCAN, from cells of slightly less and more volume with the shape and atoms relaxed, at 0 K", "program": "dft", "known_error": "In our tests of r²SCAN on three strongly magnetic metals, the net moment's fall with pressure was within 12% of the measured one in two of them, but three times too small in YFe₂, and in 29 crystals whose d ln m/d ln V was 1 or more, another meta-GGA found no magnetic order in half, and typically differed by a factor of two in the rest."}, "notes": ["The remaining notes are on the crystal's structure and ground state.", "r²SCAN can give a metal moments that are too large, or that the real one lacks, and can choose the wrong order."], "values": {"log_moment_slope_with_log_volume": 0.56, "hydrostatic_bulk_modulus_GPa": 146}, "structure": {"cell": {"a": 4.12, "c": 10.309}, "sites": [["Y", "2g", 0, 0.5, 0.2545], ["Mn", "1a", 0, 0, 0], ["Rh", "1c", 0.5, 0.5, 0.5], ["Rh", "1d", 0, 0, 0.5], ["Rh", "2g", 0, 0.5, 0.865], ["Ge", "1b", 0.5, 0.5, 0], ["Ge", "2g", 0, 0.5, 0.6307]], "relaxed_in": "r²SCAN", "starting_structure": "a calculated one from the Alexandria database"}, "ground_state": {"method": "r²SCAN", "program": "dft", "energy_above_hull_meV_per_atom": 29, "magnetic_order": "antiferromagnetic"}, "notes_on_the_results": {"notes": ["With 2% less and more volume (steps of 0.02 in ln V), and the shape and atoms relaxed, in the same magnetic order, the pressure changes by +3.06 and −2.79 GPa, which is a bulk modulus of 146 GPa. Each 1% of volume changes a by 0.35% and c by 0.30%.", "The integral of the spin density's size, which is 0.49 μB per atom, changes by −1.14% when squeezed and by +1.08% when stretched, so d ln m/d ln V is 0.56."]}, "run_times": {"this_property": ["r²SCAN relaxation in a fixed cell, 5 runs (20 atoms, 243 k-points, spin-polarised): from 38 s (4 steps) to 81 s (3 steps) on 16 vCPUs, summing to 5.1 min."]}}